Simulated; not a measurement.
{"formula": "LaAg2Zn2", "space_group": "I4/mmm", "property": "Bader charges", "method": {"name": "r²SCAN, with Bader's analysis of the density", "program": "our DFT code", "known_error": "In our tests on over 100 crystals, our DFT code's and VASP's mean charges of an element differed by 0.01 e in the median, and by about 0.3 e at most, in perchlorates, where our DFT code's match a calculation with all the electrons."}, "notes": ["A Bader charge is not an oxidation state: in a salt it's usually smaller, and in an alloy it also counts how the atoms share the space.", "Our own script averages the atoms' charges, and gives any maximum of the density on a bond between two like atoms of a non-metal or metalloid to those atoms.", "Electrons between the atoms, as in an electride, count as an atom's unless the density has a maximum there."], "structure": {"cell": {"a": 4.415, "c": 10.871}, "sites": [["La", "2a", 0, 0, 0], ["Ag", "4e", 0, 0, 0.3758], ["Zn", "4d", 0, 0.5, 0.25]], "relaxed_in": "r²SCAN", "starting_structure": "a calculated one from the Alexandria database"}, "values": {"mean_charges_e": {"La": 1.58, "Ag": -0.76, "Zn": -0.03}, "mean_basin_volumes_Å3": {"La": 24.1, "Ag": 23.5, "Zn": 17.4}}, "ground_state": {"method": "r²SCAN", "program": "our DFT code", "energy_above_hull_meV_per_atom": 81, "magnetic_order": "none"}, "run_times": {"this_property": ["Our DFT code, r²SCAN single point with Bader charges (5 atoms, 864 k-points): 12 s on 4 vCPUs (Intel Xeon)."]}}